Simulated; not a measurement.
{"formula": "La2Ru2Ga2B", "space_group": "C2/m", "property": "electric field gradients and quadrupole couplings", "method": {"name": "r²SCAN", "program": "dft", "known_error": "In our tests on 74 crystals, 83 quadrupole couplings of various elements lay typically 10% from the measured ones, and within 25% four times in five, though small ones can be far off."}, "notes": ["The gradients are for atoms at rest. Vzz is the tensor's principal value of largest size. A coupling is the size of eQVzz/h, for the isotope's tabulated quadrupole moment Q (Stone, IAEA, INDC(NDS)-0833, 2021)."], "caution": "Some of these results are doubtful; see the notes after them.", "values": {"sites": {"La": {"Vzz_1e21_V_per_m2": 5.36, "asymmetry": 0.23, "isotope": "139La", "quadrupole_coupling_size_MHz": 26.7, "highest_NQR_line_MHz": 5.69}, "Ru": {"Vzz_1e21_V_per_m2": 6.62, "asymmetry": 0.28, "isotope": "101Ru", "quadrupole_coupling_size_MHz": 73.6, "highest_NQR_line_MHz": 21.8}, "Ga": {"Vzz_1e21_V_per_m2": -6.35, "asymmetry": 0.94, "Vzz_axis": "along b", "isotope": "69Ga", "quadrupole_coupling_size_MHz": 26.2, "highest_NQR_line_MHz": 14.9}, "B": {"Vzz_1e21_V_per_m2": -1.63, "asymmetry": 0.21, "isotope": "11B", "quadrupole_coupling_size_MHz": 1.6, "highest_NQR_line_MHz": 0.807}}}, "structure": {"cell": {"a": 10.938, "b": 4.475, "c": 7.578, "beta": 131.19}, "sites": [["La", "4i", 0.4425, 0, 0.1817], ["Ru", "4i", 0.2069, 0, 0.3191], ["Ga", "4i", 0.1654, 0, 0.61], ["B", "2a", 0, 0, 0]], "relaxed_in": "r²SCAN", "starting_structure": "a calculated one from the Alexandria database"}, "ground_state": {"method": "r²SCAN", "program": "dft", "energy_above_hull_meV_per_atom": 38, "magnetic_order": "none"}, "notes_on_the_results": {"notes": ["By Löwdin's projections, Ga's p orbital along the axis of Vzz holds 0.81 electrons, and the two across it 0.74 each on average. These counts move charge from anions to cations, so they compare only between sites with like neighbours, and to about 0.03 electron. In our tests an imbalance of under 0.2 electron followed the gradient poorly.", "At La, Ru and B, a coarser mesh of k-points may change the gradient by up to a quarter, or by 0.04 × 10²¹ V/m² where it is small.", "Where the asymmetry is near 1, Vzz's sign and axis say little."]}, "run_times": {"this_property": ["r²SCAN single point with electric field gradients, 2 runs (7 atoms): 15 s (1,440 k-points) and 24 s (2,880 k-points) on 16 vCPUs (AMD EPYC).", "r²SCAN single point (7 atoms, 672 k-points): 12 s on 16 vCPUs (AMD EPYC).", "Together these used 14 vCPU-minutes."]}}